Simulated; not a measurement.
{"formula": "La8IrPt2", "space_group": "C2/m", "property": "electric field gradients and quadrupole couplings", "method": {"name": "r²SCAN", "program": "dft", "known_error": "These runs use the DFT code's usual PAW data, as the ground state did."}, "notes": ["The gradients are for atoms at rest. Vzz is the tensor's principal value of largest size. A coupling is the size of eQVzz/h, for the isotope's tabulated quadrupole moment Q (Stone, IAEA, INDC(NDS)-0833, 2021). A site's number counts its element's sites in the structure's order.", "Spin–orbit coupling is left out, which can move the gradients at and beside Ir and Pt. In our tests it moved some heavy elements' by next to nothing, and Bi's in Bi₂Se₃ by over half.", "We haven't compared a gradient at Pt with measurement, so the known error doesn't cover it.", "The gradients are those of the magnetic state, whose order, uneven filling of the orbitals or slight distortion can give a site a gradient or an asymmetry that the structure's symmetry forbids. Where it makes a site's atoms differ, the largest is given. An NQR line leaves out the hyperfine field of that order, which would split it."], "caution": "Some of these results are doubtful; see the notes after them.", "structure": {"cell": {"a": 19.255, "b": 4.06, "c": 9.309, "beta": 93.82}, "sites": [["La", "4i", 0.0953, 0, 0.5348], ["La", "4i", 0.1534, 0, 0.9721], ["La", "4i", 0.2746, 0, 0.6657], ["La", "4i", 0.4921, 0, 0.7918], ["Ir", "2a", 0, 0, 0], ["Pt", "4i", 0.3344, 0, 0.264]], "relaxed_in": "r²SCAN", "starting_structure": "a calculated one from the Alexandria database"}, "values": {"sites": {"La1": {"Vzz_1e21_V_per_m2": 9.41, "asymmetry": 0.38, "isotope": "139La", "quadrupole_coupling_size_MHz": 46.9, "highest_NQR_line_MHz": 9.9}, "La2": {"Vzz_1e21_V_per_m2": -0.51, "asymmetry": 0.69, "isotope": "139La", "quadrupole_coupling_size_MHz": 2.55, "highest_NQR_line_MHz": 0.519}, "La3": {"Vzz_1e21_V_per_m2": 6.53, "asymmetry": 0.37, "isotope": "139La", "quadrupole_coupling_size_MHz": 32.5, "highest_NQR_line_MHz": 6.87}, "La4": {"Vzz_1e21_V_per_m2": -3.79, "asymmetry": 0.97, "isotope": "139La", "quadrupole_coupling_size_MHz": 18.9, "highest_NQR_line_MHz": 3.64}, "Ir": {"Vzz_1e21_V_per_m2": -16.8, "asymmetry": 0.52, "Vzz_axis": "towards a neighbouring La", "isotope": "191Ir", "quadrupole_coupling_size_MHz": 331, "highest_NQR_line_MHz": 173}, "Pt": {"Vzz_1e21_V_per_m2": 21.4, "asymmetry": 0.32}}}, "ground_state": {"method": "r²SCAN", "program": "dft", "energy_above_hull_meV_per_atom": 42, "magnetic_order": "ferromagnetic", "kind_of_order_is_decided_in_this_method": false}, "notes_on_the_results": {"notes": ["The gradient at Pt is what is left of large parts that cancel.", "The gradient at Ir is less sure than the known error says.", "At La1, La2, La3, La4 and Pt, a coarser mesh of k-points may change the gradient by up to a quarter, or by 0.04 × 10²¹ V/m² where it is small.", "Where the asymmetry is near 1, Vzz's sign and axis say little.", "The remaining notes are on the crystal's structure and ground state.", "The magnetic order is undecided, since a rougher run with opposed spins, which are slight within the atomic spheres, ended near or below parallel spins and wasn't followed up. DFT often gives a metal weak moments that the real one lacks, so this one's may not be real."]}, "run_times": {"this_property": ["r²SCAN single point with electric field gradients (11 atoms, 576 k-points, spin-polarised): 5.6 min on 16 vCPUs (Intel Xeon).", "r²SCAN single point with electric field gradients on a coarser k-mesh as a check (11 atoms, 240 k-points, spin-polarised): 1.7 min on 16 vCPUs (Intel Xeon).", "Together these used 2.0 vCPU-hours."]}}